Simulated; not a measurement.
{"formula": "C18H8S6", "space_group": "P2_1/c", "property": "electric field gradients and quadrupole couplings", "method": {"name": "r²SCAN+rVV10", "program": "dft", "known_error": "In our tests on 74 crystals, 83 quadrupole couplings of various elements lay typically 10% from the measured ones, and within 25% four times in five, though small ones can be far off."}, "notes": ["The gradients are for atoms at rest. Vzz is the tensor's principal value of largest size. A coupling is the size of eQVzz/h, for the isotope's tabulated quadrupole moment Q (Stone, IAEA, INDC(NDS)-0833, 2021). A site's number counts its element's sites in the structure's order.", "Our tests had no ²H. Where water or a CH₃, NH₃ or NH₄ group turns, a measured coupling is an average, and can be far smaller."], "caution": "Some of these results are doubtful; see the notes after them.", "structure": {"cell": {"a": 6.167, "b": 4.706, "c": 27.428, "beta": 97.81}, "sites": [["C", "4e", 0.029, 0.1312, 0.3047], ["C", "4e", 0.0595, 0.5731, 0.8427], ["C", "4e", 0.1024, 0.5772, 0.4104], ["C", "4e", 0.121, 0.1171, 0.9496], ["C", "4e", 0.2112, 0.1538, 0.2816], ["C", "4e", 0.2668, 0.6992, 0.8491], ["C", "4e", 0.2926, 0.6043, 0.3882], ["C", "4e", 0.3269, 0.2387, 0.9582], ["C", "4e", 0.3998, 0.0613, 0.4959], ["H", "4e", -0.0081, 0.1705, 0.971], ["H", "4e", 0.1168, 0.7579, 0.2051], ["H", "4e", 0.2356, 0.2076, 0.7516], ["H", "4e", 0.2789, 0.0097, 0.52], ["S", "4e", 0.1073, 0.2043, 0.6164], ["S", "4e", 0.421, 0.5685, 0.8062], ["S", "4e", 0.4966, 0.112, 0.9168]], "relaxed_in": "r²SCAN+rVV10", "starting_structure": "a measured one from the Crystallography Open Database"}, "values": {"sites": {"C1": {"Vzz_1e21_V_per_m2": 1.78, "asymmetry": 0.42}, "C2": {"Vzz_1e21_V_per_m2": -1.73, "asymmetry": 0.62}, "C3": {"Vzz_1e21_V_per_m2": -1.79, "asymmetry": 0.58}, "C4": {"Vzz_1e21_V_per_m2": 1.5, "asymmetry": 0.22}, "C5": {"Vzz_1e21_V_per_m2": -2.28, "asymmetry": 0.45}, "C6": {"Vzz_1e21_V_per_m2": 1.3, "asymmetry": 1.0}, "C7": {"Vzz_1e21_V_per_m2": -1.31, "asymmetry": 0.87}, "C8": {"Vzz_1e21_V_per_m2": -2.28, "asymmetry": 0.4}, "C9": {"Vzz_1e21_V_per_m2": 1.91, "asymmetry": 0.69}, "H1": {"Vzz_1e21_V_per_m2": 2.94, "asymmetry": 0.07, "isotope": "2H", "quadrupole_coupling_size_MHz": 0.203, "highest_NQR_line_MHz": 0.156}, "H2": {"Vzz_1e21_V_per_m2": 2.92, "asymmetry": 0.06, "isotope": "2H", "quadrupole_coupling_size_MHz": 0.202, "highest_NQR_line_MHz": 0.154}, "H3": {"Vzz_1e21_V_per_m2": 2.99, "asymmetry": 0.08, "isotope": "2H", "quadrupole_coupling_size_MHz": 0.207, "highest_NQR_line_MHz": 0.159}, "H4": {"Vzz_1e21_V_per_m2": 2.82, "asymmetry": 0.1, "isotope": "2H", "quadrupole_coupling_size_MHz": 0.195, "highest_NQR_line_MHz": 0.151}, "S1": {"Vzz_1e21_V_per_m2": 18.6, "asymmetry": 0.95, "Vzz_axis": "at 45° to its shortest bond (to C)", "isotope": "33S", "quadrupole_coupling_size_MHz": 31.2, "highest_NQR_line_MHz": 17.8}, "S2": {"Vzz_1e21_V_per_m2": 17.6, "asymmetry": 0.72, "Vzz_axis": "at 40° to its shortest bond (to C)", "isotope": "33S", "quadrupole_coupling_size_MHz": 29.5, "highest_NQR_line_MHz": 16.0}, "S3": {"Vzz_1e21_V_per_m2": 18.3, "asymmetry": 0.85, "Vzz_axis": "at 42° to its shortest bond (to C)", "isotope": "33S", "quadrupole_coupling_size_MHz": 30.8, "highest_NQR_line_MHz": 17.2}}}, "ground_state": {"method": "r²SCAN+rVV10", "program": "dft", "energy_above_hull_meV_per_atom": 227, "magnetic_order": "none"}, "notes_on_the_results": {"notes": ["By Löwdin's projections, S1's p orbital along the axis of Vzz holds 0.96 electrons, and the two across it 1.53 each on average; S2's p orbital along the axis of Vzz holds 0.96 electrons, and the two across it 1.52 each on average; S3's p orbital along the axis of Vzz holds 0.96 electrons, and the two across it 1.52 each on average. These counts move charge from anions to cations, so they compare only between sites with like neighbours, and to about 0.03 electron. In our tests such counts followed large changes of a gradient, but not always those of about 10%.", "Where the asymmetry is near 1, Vzz's sign and axis say little.", "The remaining notes are on the crystal's structure and ground state.", "In our tests on crystals of molecules, so narrow a gap in r²SCAN+rVV10 was typically 25 to 40% narrower than HSE06's, which may itself be too narrow."]}, "run_times": {"this_property": ["r²SCAN+rVV10 single point with electric field gradients (64 atoms, 50 k-points): 34 s on 16 vCPUs (Intel Xeon).", "r²SCAN+rVV10 single point (64 atoms, 50 k-points): 55 s on 16 vCPUs (Intel Xeon).", "Together these used 24 vCPU-minutes."]}}